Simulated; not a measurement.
{"material": "amorphous Hf₈₇Si₁₃ oxynitride with 7% N", "nominal_atomic_percent": {"Hf": 29.67, "N": 4.61, "O": 61.29, "Si": 4.43}, "how_its_cells_were_made": "The learned potential PET-MAD-S 1.6 cooled 6 melts of about 99 atoms (starting temperature 4100 to 4500 K) at 91 to 99 K/ps, with its pressure corrected to DFT's, to 45% of their starting temperature, and then to 300 K in a few ps. VASP, in r²SCAN+rVV10 without spin, then relaxed each glass's atoms and volume at 0 K. Springs kept the hot anions from pairing. So fast a quench leaves more disorder than a real glass has, and the composition may really crystallise or unmix.", "cell": "Number 3 of 6. One cell's values scatter about the glass's.", "atoms_in_the_cell": {"Hf": 30, "N": 6, "O": 61, "Si": 5}, "structure": {"method": "A learned potential's quench, last relaxed in r²SCAN+rVV10 by our DFT code.", "cubic_cell_side_angstrom": 10.982, "positions_angstrom": {"Hf": [[2.47, 9.53, 0.68], [1.73, 1.65, 1.48], [3.93, 7.65, 2.6], [5.19, 1.02, 7.75], [1.08, 7.0, 7.79], [10.89, 2.66, 3.92], [2.91, 3.26, 6.42], [8.0, 4.3, 0.25], [7.72, 1.08, 5.5], [3.18, 4.34, 2.3], [1.37, 6.0, 4.56], [10.59, 4.09, 6.69], [7.22, 7.26, 4.08], [4.16, 3.24, 10.0], [8.59, 6.56, 7.61], [1.01, 10.26, 3.53], [6.31, 2.2, 2.85], [10.4, 5.9, 10.31], [9.9, 2.0, 9.9], [10.03, 8.92, 5.81], [10.55, 10.11, 10.51], [10.05, 8.07, 2.01], [3.6, 8.7, 6.46], [6.61, 10.02, 2.47], [7.0, 0.58, 10.5], [10.71, 0.87, 6.89], [4.84, 6.25, 8.18], [6.71, 4.16, 6.22], [7.14, 9.42, 7.13], [7.51, 7.82, 10.61]], "N": [[8.13, 7.88, 5.84], [4.57, 4.71, 6.63], [0.45, 9.55, 1.35], [8.86, 10.57, 6.46], [5.64, 8.44, 3.37], [9.58, 6.02, 1.18]], "O": [[6.65, 2.38, 7.13], [5.58, 6.94, 10.01], [10.43, 8.96, 3.8], [3.17, 4.53, 4.53], [1.65, 9.96, 9.8], [1.73, 9.09, 7.41], [0.42, 10.57, 5.46], [1.56, 5.04, 6.72], [6.72, 5.72, 7.63], [0.78, 7.48, 5.67], [8.67, 4.78, 6.44], [0.13, 0.99, 2.8], [10.88, 6.48, 3.18], [10.92, 4.6, 4.75], [5.12, 0.42, 3.53], [4.4, 5.79, 1.37], [10.22, 0.18, 8.77], [2.43, 6.19, 2.8], [0.45, 1.29, 0.01], [8.46, 6.02, 9.69], [1.01, 6.96, 9.8], [3.11, 7.1, 7.67], [3.55, 7.01, 5.03], [9.5, 8.38, 10.87], [4.02, 8.36, 0.78], [8.15, 8.53, 2.59], [2.53, 9.05, 2.79], [3.93, 1.67, 5.63], [5.89, 4.3, 10.66], [2.48, 0.86, 3.47], [9.57, 2.12, 5.49], [6.96, 2.88, 4.64], [1.57, 0.78, 7.77], [3.31, 10.11, 5.1], [3.81, 5.05, 9.39], [3.07, 0.35, 0.87], [3.64, 2.54, 8.15], [10.46, 5.57, 8.11], [7.95, 2.49, 10.17], [5.4, 8.17, 7.05], [6.61, 10.74, 8.67], [7.68, 8.21, 8.67], [1.03, 2.56, 5.84], [6.28, 0.82, 1.34], [10.35, 2.64, 8.03], [7.66, 0.42, 3.62], [1.54, 3.28, 2.77], [7.44, 3.41, 1.81], [8.4, 5.77, 3.6], [9.88, 3.74, 2.64], [8.99, 0.3, 10.96], [10.09, 3.93, 10.57], [10.2, 8.01, 7.64], [6.1, 10.92, 6.18], [6.84, 9.54, 0.39], [4.65, 3.17, 2.72], [5.85, 5.69, 4.6], [6.95, 6.22, 0.91], [2.84, 3.21, 0.54], [3.79, 10.38, 8.0], [5.36, 1.64, 9.74]], "Si": [[9.7, 5.35, 2.75], [3.78, 0.53, 4.41], [5.52, 5.82, 0.22], [4.33, 5.56, 5.2], [2.16, 10.39, 8.3]]}}, "density": {"method": "The volume that VASP's r²SCAN+rVV10 gave after the learned potential's quench.", "known_error": "It was 4% from the measured density (root mean square) in 45 oxide glasses and dense films.", "g_per_cm3": 8.22}, "thermal_conductivity": {"method": "Calculated by the harmonic theory of Allen and Feldman, in r²SCAN+rVV10 without spin, by our plane-wave PAW DFT code. That relaxed the cell's atoms again at its volume, to 0.003 eV/Å, and found its force constants by perturbation theory, at 500 eV and Γ. They were interpolated to 4×4×4 wavevectors, with the long-ranged forces of the Born charges. A mode's diffusivity sums its couplings to the others by the heat flux, and we gave that sum's delta function a Gaussian's standard deviation of 1.1 meV, which is four spacings of the lower half of the modes. The modes have Bose–Einstein statistics, and the structure is frozen at every temperature. Anharmonicity, the long free paths of sound waves, any electrons' heat and a film's interfaces are left out.", "known_error": "It usually reads low, and it failed its check on films. For about 55 bulk oxide glasses at room temperature, it gave a median 0.8 of the measured value, and 0.65 to 1.1 for eight in ten. About a quarter of those were measured as diffusivities, which we multiplied by our own heat capacities. For 19 oxide and nitride films the median was 0.8 too, but that range was 0.5 to 1.6, and it predicted the changes between one laboratory's films no better than assuming none. In–Zn and In–Ga–Zn oxides read 0.45 to 0.75, and no oxide of Hf or Zr could be checked. Other temperatures are nearly unchecked, and the cold values can be much lower still, as Si₃N₄'s was at 100 K.", "at_300_k_w_per_m_k": 0.715, "along_x_y_and_z_at_300_k_w_per_m_k": [0.715, 0.749, 0.682], "by_temperature_w_per_m_k": {"100 K": 0.361, "150 K": 0.49, "200 K": 0.589, "250 K": 0.662, "300 K": 0.715, "400 K": 0.785, "500 K": 0.824, "600 K": 0.849}}, "dielectric_response": {"method": "Perturbation theory in r²SCAN+rVV10 by our DFT code, on a shifted 2×2×2 mesh, with the ions' part from the harmonic modes at Γ. One soft mode can dominate that part in a cell.", "known_error": "These weren't themselves checked against measurements. In 356 oxide cells both constants were a median 2% above those of a method in VASP, whose static constant erred by about 25% against measured oxides. That one was 1.6 to 1.8 times too high for five of nine films with much La or Zr, and only 0.4 to 0.6 of the four highest measured constants, those of Nb₂O₅, SrTa₂O₆, LaLuO₃ and a bismuth borate.", "electronic_dielectric_constant": 4.15, "static_dielectric_constant": 14.6, "mean_born_charges_e": {"Hf": 4.85, "N": -2.94, "O": -2.38, "Si": 3.49}}, "run_times": ["r²SCAN+rVV10 relaxation, perturbation theory with a field and Allen–Feldman sums in our DFT code (102 atoms): 1,144 s on 16 vCPUs (AMD EPYC)."]}